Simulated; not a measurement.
{"formula": "CeCoIn5", "space_group": "P4/mmm", "property": "relaxed structure and ground state", "method": {"name": "r²SCAN0", "program": "dft", "in_general": "The crystal is relaxed with density functional theory in a plane-wave PAW code, using r²SCAN0, a hybrid of r²SCAN with a quarter of exact exchange, with spin. DFT starts from a learned potential's guess (PET-MAD or PET-OMat) where that lies near the starting structure, and from the starting structure too where the guess goes far. A few collinear magnetic orders are tried wherever a moment survives, and the relaxation keeps the starting symmetry unless such an order lowers it. All this is at 0 K, for perfectly ordered crystals, without zero-point energy, spin–orbit coupling, a Hubbard U or long-range dispersion forces. Here r²SCAN relaxes each crystal first and searches its magnetic orders. r²SCAN0 then relaxes it again on a coarser k-mesh, and its energy is corrected to the usual mesh by the change that r²SCAN shows between the two. In HSE06, where we tested it, that leaves an error of about 2 meV per atom in an insulator, and up to 20 in a metal. Where both functionals give a crystal no moments and a gap of over 0.15 eV, and r²SCAN shows that the coarser mesh displaces its structure, that is corrected in the same way.", "caveats": ["Elemental Ce has several states of the f electrons in r²SCAN0, and we haven't checked that the lowest is found. So a formation energy is less sure than usual.", "In a magnetic alloy or element, r²SCAN0 has several states of the d orbitals, and one of lower symmetry may lie below this one. In our tests in HSE06 one did in four of eight such metals, by 0.04 to 0.21 eV per atom.", "The hcp Co that was compared keeps the crystal's symmetry. In our tests in HSE06, a state of its d orbitals with lower symmetry lay up to 0.11 eV per atom below that, though still above fcc Co."]}, "notes": ["Ce's 4f electrons are in the valence. Functionals often place such levels poorly, and we haven't tested r²SCAN0 on them.", "The hcp Co that was compared keeps the crystal's symmetry. In our tests in HSE06, a state of its d orbitals with lower symmetry lay up to 0.11 eV per atom below that, though still above fcc Co.", "Elemental Ce has several states of the f electrons in r²SCAN0, and we haven't checked that the lowest is found. So a formation energy is less sure than usual."], "caution": "Some of these results are doubtful; see the notes after them.", "values": {"volume_Å3_per_atom": 23.89, "density_g_per_cm3": 7.68, "formation_energy_eV_per_atom": -0.412, "band_gap_eV": 0.0, "magnetic_order": "ferrimagnetic", "net_spin_moment_μB_per_formula_unit": 1.02, "largest_atomic_spin_moment_μB": 2.16}, "structure": {"cell": {"a": 4.726, "c": 7.487}, "sites": [["Ce", "1a", 0, 0, 0], ["Co", "1b", 0, 0, 0.5], ["In", "1c", 0.5, 0.5, 0], ["In", "4i", 0, 0.5, 0.3041]], "relaxed_in": "r²SCAN0", "starting_structure": "a measured one from the Crystallography Open Database", "before_relaxation": {"space_group": "P4/mmm", "cell": {"a": 4.601, "c": 7.54}, "sites": [["Ce", "1a", 0, 0, 0], ["Co", "1b", 0, 0, 0.5], ["In", "1c", 0.5, 0.5, 0], ["In", "4i", 0, 0.5, 0.3103]]}}, "measured": ["Measured at an unlisted temperature: a = 4.601 Å and c = 7.540 Å (Izvestiya Akademii Nauk SSSR, Metally, page 213, 1989; COD 1524640). The relaxed volume is 4.8% larger. In the measured cell, the relaxed fractional coordinates put every atom within 0.05 Å of its measured place."], "notes_on_the_results": {"notes": ["Relaxed CeCoIn₅: space group P4/mmm, 7 atoms in the primitive cell, 23.89 Å³ per atom, 7.68 g/cm³", "Neighbours: Ce has 12 In (8 at 3.28 and 4 at 3.34 Å). Co has 8 In at 2.78 Å [cube]. In1 has 8 In at 3.28 Å and 4 Ce at 3.34 Å [cuboctahedron]. In2 has 2 Co at 2.78 Å, 7 In (1 at 2.93, 2 at 3.28 and 4 at 3.34 Å) and 2 Ce at 3.28 Å. The shortest Ce–Co distance is 3.74 Å.", "Formation energy: −0.412 eV per atom, from distorted fcc Ce (space group I4/mmm, ferromagnetic in the lowest state that our search found in r²SCAN0), hcp Co (space group P6_3/mmc, antiferromagnetic in the lowest state that our search found in r²SCAN0, unlike the real metal) and tetragonal In (space group I4/mmm).", "Magnetism: ferrimagnetic, with a net moment of 1.02 μB per formula unit (μ₀M = 0.071 T). Co spins are opposed in all of the Co–Co pairs at 4.73 Å and in none at 6.68 Å. The moments within atomic spheres, whose radii are about 0.4 of each atom's shortest bond and so grow with it, are Ce 1.07 and 0.93; Co ±2.15 μB. This order is the lowest that a search in r²SCAN found from seven collinear starts.", "A second start, with a U on the open shells, didn't converge in at least one of the states that were compared. So a lower state may have been missed, which can lie 0.2 eV per atom below this one. In a magnetic alloy or element, r²SCAN0 has several states of the d orbitals, and one of lower symmetry may lie below this one. In our tests in HSE06 one did in four of eight such metals, by 0.04 to 0.21 eV per atom.", "r²SCAN0 began from r²SCAN's result, and ran on a coarser k-mesh. r²SCAN doesn't end in one state on that mesh and on the usual one, so it can't correct the energy for that mesh, which may leave it off by up to 50 meV per atom.", "r²SCAN had relaxed the crystal to 22.99 Å³ per atom.", "Band gap (r²SCAN0): none, so it is a metal."]}, "run_times": {"this_calculation": ["r²SCAN single point, 12 runs: from 9 s (7 atoms, 192 k-points, light settings) to 3.7 min (14 atoms, 96 k-points, spin-polarised, light settings) on 4 vCPUs (AMD EPYC), summing to 17 min.", "r²SCAN single point, 3 runs (14 atoms, spin-polarised): from 37 s (288 k-points) to 5.6 min (256 k-points) on 16 vCPUs, summing to 6.9 min.", "r²SCAN relaxation, 3 runs (spin-polarised): from 62 s (14 atoms, 128 k-points, 5 steps) to 2.6 min (7 atoms, 576 k-points, 4 steps) on 16 vCPUs, summing to 4.7 min.", "r²SCAN0 single point, with its SCF unconverged, 3 runs (spin-polarised): from 84 s (14 atoms, 54 k-points) to 2.1 min (7 atoms, 108 k-points) on 16 vCPUs, summing to 5.2 min.", "r²SCAN0 single point, 3 runs (spin-polarised): from 5.7 min (7 atoms, 108 k-points) to 18 min (14 atoms, 54 k-points) on 16 vCPUs, summing to 40 min.", "PBEsol+U single point, 4 runs (spin-polarised): from 4 s (7 atoms, 18 k-points) to 15 s (14 atoms, 8 k-points) on 4 vCPUs (AMD EPYC), summing to 31 s.", "PBEsol+U search for the lowest filling of the orbitals, 2 runs (spin-polarised, light settings): 18 s (7 atoms, 18 k-points) and 50 s (14 atoms, 8 k-points) on 4 vCPUs (Intel Xeon).", "r²SCAN0 relaxation, 2 runs (spin-polarised, 5 steps): 12 min (7 atoms, 108 k-points) and 26 min (14 atoms, 54 k-points) on 16 vCPUs.", "Together these used 27 vCPU-hours."]}}